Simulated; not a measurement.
{"material": "Cmc2₁ MoP₂(111) on Fm-3m NiSi₂(111)", "family": "joints between two conductors", "design": {"substrate": "NiSi2", "film": "MoP2", "fit": 1}, "method": "One abrupt interface between two stoichiometric slabs in vacuum, at 0 K, with the film strained to the substrate. Indices are on the axes of each space group's standard setting. Each crystal was relaxed beforehand in r²SCAN+rVV10 in VASP. The learned potential PET-MAD ranked its faces and endings, and with D3 chose the arrangement, and but for magnetic metals and some other magnets set the film's thinning and inner displacements and each slab's far face, which DFT holds as they are. r²SCAN+rVV10 in our DFT code (PAW, 480 eV, dipole correction) relaxed up to 6 Å on each side of the interface, and the same atoms of each slab alone, for up to three pairs of endings. The values are those of the pair with the highest work of separation less the cost of its two cuts, which is the potential's less what the bare slabs gain in DFT.", "check_against_measurements": {"summary": "The works were compared with published values for 30 pairs. The 6 pairs of solid elements, whose values rest on estimated surface energies, were 0.27 J/m² off (root mean square), but the 24 of a metal on a carbide, nitride or boride, mostly measured as liquid drops and then raised by 28% (the median by which the solid metals' calculated surface energies exceed their liquids' measured surface tensions), were 1.3 J/m² too high on average, and their differences hardly beat predicting none (1.15 against 1.26 J/m²). The work functions of 41 faces, nearly all of elements, were 0.31 eV off, and 0.11 eV too low on average. Works between other compounds, and the distance, are unchecked. About a fifth of the library was added after this comparison: most of its magnets, ordered alloys and semimetals, every crystal of over 24 atoms, and those with Pr, Nd or a noble gas.", "properties": {"work of separation": {"bar": "missed, with an error in a change of 1.18 J/m², against a bar of 0.45 and 1.44 for predicting no change", "least_change_taken_as_resolved": "1.45 J/m²"}, "contact potential": {"bar": "missed, with an error in a change of 0.41 eV, against a bar of 0.30 and 0.82 for predicting no change", "least_change_taken_as_resolved": "0.45 eV"}}}, "warnings": ["Nothing tests how far the two crystals would react in time, or whether this interface could be grown. Other faces, endings or oxygen contents can give very different values."], "substrate": {"formula": "NiSi2", "space_group": "Fm-3m", "lattice_lengths_A": [5.375, 5.375, 5.375], "face": "(111)", "cells_in_the_ending": 1, "outer_planes_before_relaxing": "Si, Ni at 0.8 Å, Si at 1.6 Å", "on_the_relaxed_bare_face": "each element's outermost atom lies at a depth of 0.0 Å for Si and 0.7 Å for Ni", "bare_work_function_eV": 4.65}, "film": {"formula": "MoP2", "space_group": "Cmc2_1", "lattice_lengths_A": [3.156, 11.183, 4.99], "face": "(111)", "cells_in_the_ending": 1, "outer_planes_before_relaxing": "MoP₂, P at 0.5 Å, Mo at 1.0 Å, P at 1.4 Å", "on_the_relaxed_bare_face": "each element's outermost atom lies at a depth of 0.0 Å for P and 0.3 Å for Mo", "note": "The lattice lengths are the unstrained crystal's, and the bare levels the strained film's.", "bare_work_function_eV": 4.85}, "fit": "3 cells of MoP₂(111) on 8 of NiSi₂(111), with [11-2] along [10-1], in 100.1 Å² and 186 atoms; the film is strained by −0.1% and −1.7% in the plane and +0.4% along its normal", "values": {"work_of_separation_J_per_m2": 1.86, "shortest_distance_across_A": 2.23, "contact_potential_eV": 0.2}, "standard_errors": {}, "definitions": {"work_of_separation_J_per_m2": "The energy to part the interface into two relaxed slabs, with the film still strained.", "shortest_distance_across_A": "The shortest distance between an atom of the substrate and one of the film.", "contact_potential_eV": "The film's work function less the substrate's, on the bare faces that join."}, "search": ["the learned potential PET-MAD, with D3's dispersion, relaxed 32 placings, and has a work of separation of 2.19 J/m² for this one", "NiSi₂ ends, before relaxing and in one cell of its face, in Si, Ni at 0.8 Å, Si at 1.6 Å", "MoP₂ ends, before relaxing and in one cell of its face, in MoP₂, P at 0.5 Å, Mo at 1.0 Å, P at 1.4 Å"], "other_endings": [], "bonding": "shortest distance across 2.23 Å (P–Si, the film's atom first); contacts within 1.17 times their covalent radii and 0.7 Å of both atoms' shortest: P–Si 6.0 per nm² at 2.23–2.53 Å, P–Ni 2.0 per nm² at 2.38–2.50 Å, Mo–Si 5.0 per nm² at 2.46–2.87 Å, Mo–Ni 2.0 per nm² at 2.98–3.06 Å", "structure": {"cell_A": [[-7.601, 0.0, 0.0], [3.8, -13.165, 0.0], [0.0, 0.0, 38.4]], "symbols": "Si Ni Si Si Ni Si Si Ni Si Si Ni Si Si Ni Si Si Ni Si Si Ni Si Si Ni Si Si Ni Si Si Ni Si Si Ni Si Si Ni Si Si Ni Si Si Ni Si Si Ni Si Si Ni Si Si Ni Si Si Ni Si Si Ni Si Si Ni Si Si Ni Si Si Ni Si Si Ni Si Si Ni Si Si Ni Si Si Ni Si Si Ni Si Si Ni Si Si Ni Si Si Ni Si Si Ni Si Si Ni Si P Mo P P Mo P P Mo P P Mo P P Mo P P Mo P P Mo P P Mo P P Mo P P Mo P P Mo P P Mo P P Mo P P Mo P P Mo P P Mo P P Mo P P Mo P P Mo P P Mo P P Mo P P Mo P P Mo P P Mo P P Mo P P Mo P P Mo P P Mo P P Mo P P Mo P", "substrate_atoms": 96, "positions_from_the_learned_potential_A": [[-1.9, -7.68, 7.04], [-1.9, -9.87, 7.8], [-0.0, -8.77, 8.52], [-1.9, -9.87, 10.09], [-0.0, -8.78, 10.88], [-1.9, -7.68, 11.63], [-0.0, -8.77, 13.2], [-1.93, -7.65, 13.95], [-1.88, -9.87, 14.58], [-1.93, -7.65, 16.31], [-1.81, -9.83, 16.75], [0.03, -9.05, 18.05], [-3.8, -4.38, 7.04], [-3.8, -6.58, 7.8], [-1.9, -5.48, 8.52], [-3.8, -6.58, 10.09], [-1.9, -5.48, 10.88], [-3.8, -4.39, 11.63], [-1.91, -5.48, 13.19], [-3.82, -4.4, 13.95], [-3.83, -6.57, 14.8], [-3.85, -4.39, 16.29], [-3.87, -6.52, 17.18], [-1.91, -5.46, 17.74], [-5.7, -1.09, 7.04], [-5.7, -3.29, 7.8], [-3.8, -2.19, 8.52], [-5.7, -3.29, 10.09], [-3.8, -2.19, 10.88], [-5.7, -1.1, 11.63], [-3.8, -2.19, 13.2], [-5.69, -1.09, 13.99], [-5.72, -3.29, 14.7], [-5.68, -1.06, 16.35], [-5.77, -3.29, 16.97], [-3.86, -2.3, 17.77], [1.9, -7.68, 7.04], [1.9, -9.87, 7.8], [-3.8, -8.77, 8.52], [1.9, -9.87, 10.09], [-3.8, -8.78, 10.88], [1.9, -7.68, 11.63], [-3.81, -8.77, 13.18], [1.91, -7.67, 13.94], [1.92, -9.88, 14.65], [1.87, -7.7, 16.3], [1.95, -9.9, 16.87], [-3.75, -8.82, 17.56], [-0.0, -4.38, 7.04], [-0.0, -6.58, 7.8], [-5.7, -5.48, 8.52], [-0.0, -6.58, 10.09], [-5.7, -5.48, 10.88], [-0.0, -4.39, 11.63], [-5.71, -5.48, 13.19], [-0.02, -4.4, 13.96], [-0.01, -6.6, 14.74], [-0.05, -4.42, 16.31], [-0.02, -6.68, 17.02], [-5.88, -5.48, 17.82], [-1.9, -1.09, 7.04], [-1.9, -3.29, 7.8], [-0.0, -2.19, 8.52], [-1.9, -3.29, 10.09], [-0.0, -2.19, 10.88], [-1.9, -1.1, 11.63], [0.0, -2.19, 13.2], [-1.89, -1.09, 13.96], [-1.92, -3.29, 14.71], [-1.86, -1.06, 16.33], [-1.94, -3.28, 16.96], [-0.03, -2.11, 17.73], [-0.0, -10.97, 7.04], [-0.0, -13.16, 7.8], [1.9, -12.06, 8.52], [-0.0, -13.16, 10.09], [1.9, -12.07, 10.88], [-0.0, -10.97, 11.63], [1.91, -12.08, 13.18], [0.02, -10.99, 13.94], [0.02, -13.16, 14.78], [0.09, -11.0, 16.3], [-3.72, -0.03, 17.12], [2.07, -11.93, 18.04], [-3.8, -10.97, 7.04], [3.8, -13.16, 7.8], [-1.9, -12.06, 8.52], [3.8, -13.16, 10.09], [-1.9, -12.07, 10.88], [-3.8, -10.97, 11.63], [-1.89, -12.08, 13.18], [-3.79, -10.98, 13.9], [-3.8, -13.15, 14.73], [-3.74, -10.95, 16.22], [-3.77, -13.07, 17.03], [-1.82, -11.97, 17.66], [-1.74, -11.2, 31.36], [-3.35, -9.67, 30.77], [-2.89, -7.31, 30.48], [2.01, -8.79, 30.41], [-0.32, -9.69, 30.08], [3.06, -11.65, 30.02], [-2.38, -9.7, 28.7], [-4.1, -7.97, 28.37], [0.38, -10.05, 27.84], [-2.45, -11.52, 27.56], [-0.97, -8.01, 27.56], [2.47, -9.97, 27.34], [-3.0, -8.01, 26.16], [-0.92, -10.69, 25.79], [3.53, -12.77, 25.22], [-3.08, -9.8, 24.99], [2.2, -10.72, 24.97], [-1.98, -12.68, 24.73], [-3.62, -6.33, 23.57], [-1.56, -9.02, 23.21], [2.9, -11.1, 22.62], [-3.75, -8.13, 22.41], [1.55, -9.06, 22.4], [-2.6, -11.0, 22.15], [-0.52, -9.01, 20.93], [-2.25, -7.39, 20.72], [2.21, -9.45, 20.08], [-0.57, -10.83, 19.77], [-2.85, -11.81, 19.88], [-3.26, -9.35, 19.66], [-5.54, -6.81, 31.36], [0.45, -5.28, 30.77], [-6.69, -2.92, 30.48], [-1.79, -4.4, 30.41], [-4.12, -5.31, 30.08], [-0.74, -7.26, 30.02], [1.42, -5.32, 28.7], [-0.3, -3.59, 28.37], [-3.42, -5.67, 27.84], [1.35, -7.13, 27.56], [-4.77, -3.62, 27.56], [-1.34, -5.58, 27.34], [0.8, -3.62, 26.16], [-4.72, -6.3, 25.79], [-0.27, -8.38, 25.22], [0.72, -5.41, 24.99], [-1.6, -6.33, 24.97], [1.82, -8.29, 24.73], [0.17, -1.94, 23.58], [-5.33, -4.65, 23.18], [-0.9, -6.71, 22.64], [0.11, -3.75, 22.41], [-2.21, -4.68, 22.37], [1.2, -6.65, 22.15], [-4.19, -4.67, 20.8], [-5.95, -2.99, 20.68], [-1.5, -5.16, 19.95], [-4.34, -6.59, 19.58], [0.94, -7.4, 19.85], [0.67, -4.98, 19.81], [-1.74, -2.42, 31.36], [-3.35, -0.9, 30.77], [0.91, -11.7, 30.48], [-5.6, -0.01, 30.41], [-0.32, -0.92, 30.08], [-4.54, -2.87, 30.02], [-2.38, -0.93, 28.7], [-0.3, -12.36, 28.37], [-7.22, -1.28, 27.84], [-2.45, -2.74, 27.56], [2.83, -12.4, 27.56], [-5.14, -1.19, 27.34], [0.8, -12.39, 26.16], [-0.92, -1.91, 25.79], [-4.07, -4.0, 25.22], [-3.08, -1.02, 24.99], [-5.4, -1.94, 24.97], [-1.98, -3.9, 24.73], [0.16, -10.73, 23.57], [-1.55, -0.25, 23.17], [-4.67, -2.33, 22.65], [0.08, -12.52, 22.36], [-6.03, -0.27, 22.39], [-2.6, -2.23, 22.1], [-0.46, -0.27, 20.91], [1.59, -11.75, 20.59], [-5.4, -0.68, 20.05], [-0.52, -2.2, 19.9], [-2.74, -3.02, 19.84], [-3.3, -0.55, 19.43]], "relaxed_positions_A": [[-1.9, -7.68, 7.04], [-1.9, -9.87, 7.8], [-0.0, -8.77, 8.52], [-1.9, -9.87, 10.09], [-0.0, -8.78, 10.88], [-1.9, -7.68, 11.63], [-0.01, -8.77, 13.21], [-1.93, -7.64, 13.95], [-1.89, -9.86, 14.6], [-1.94, -7.66, 16.32], [-1.85, -9.84, 16.78], [0.02, -9.03, 18.04], [-3.8, -4.38, 7.04], [-3.8, -6.58, 7.8], [-1.9, -5.48, 8.52], [-3.8, -6.58, 10.09], [-1.9, -5.48, 10.88], [-3.8, -4.39, 11.63], [-1.92, -5.46, 13.2], [-3.83, -4.39, 13.96], [-3.84, -6.57, 14.81], [-3.87, -4.38, 16.31], [-3.89, -6.52, 17.17], [-1.97, -5.44, 17.81], [-5.7, -1.09, 7.04], [-5.7, -3.29, 7.8], [-3.8, -2.19, 8.52], [-5.7, -3.29, 10.09], [-3.8, -2.19, 10.88], [-5.7, -1.1, 11.63], [-3.81, -2.19, 13.21], [-5.69, -1.09, 14.01], [-5.72, -3.29, 14.76], [-5.69, -1.08, 16.39], [-5.78, -3.3, 17.05], [-3.86, -2.26, 17.78], [1.9, -7.68, 7.04], [1.9, -9.87, 7.8], [-3.8, -8.77, 8.52], [1.9, -9.87, 10.09], [-3.8, -8.78, 10.88], [1.9, -7.68, 11.63], [-3.82, -8.76, 13.19], [1.89, -7.66, 13.95], [1.9, -9.88, 14.68], [1.83, -7.7, 16.33], [1.93, -9.89, 16.9], [-3.77, -8.82, 17.56], [-0.0, -4.38, 7.04], [-0.0, -6.58, 7.8], [-5.7, -5.48, 8.52], [-0.0, -6.58, 10.09], [-5.7, -5.48, 10.88], [-0.0, -4.39, 11.63], [-5.72, -5.48, 13.2], [-0.02, -4.39, 14.0], [-0.02, -6.59, 14.78], [-0.07, -4.42, 16.38], [-0.07, -6.66, 17.08], [-5.88, -5.52, 17.86], [-1.9, -1.09, 7.04], [-1.9, -3.29, 7.8], [-0.0, -2.19, 8.52], [-1.9, -3.29, 10.09], [-0.0, -2.19, 10.88], [-1.9, -1.1, 11.63], [0.01, -2.19, 13.22], [-1.9, -1.09, 13.96], [-1.93, -3.28, 14.73], [-1.88, -1.05, 16.33], [-1.96, -3.27, 16.98], [-0.06, -2.12, 17.74], [-0.0, -10.97, 7.04], [-0.0, -13.16, 7.8], [1.9, -12.06, 8.52], [-0.0, -13.16, 10.09], [1.9, -12.07, 10.88], [-0.0, -10.97, 11.63], [1.9, -12.08, 13.19], [0.01, -11.0, 13.94], [0.02, -13.16, 14.82], [0.07, -11.0, 16.34], [-3.73, -0.02, 17.16], [2.11, -11.88, 18.09], [-3.8, -10.97, 7.04], [3.8, -13.16, 7.8], [-1.9, -12.06, 8.52], [3.8, -13.16, 10.09], [-1.9, -12.07, 10.88], [-3.8, -10.97, 11.63], [-1.89, -12.08, 13.19], [-3.8, -10.97, 13.9], [-3.81, -13.15, 14.75], [-3.78, -10.97, 16.25], [-3.79, -13.11, 17.02], [-1.86, -11.99, 17.68], [-1.74, -11.2, 31.4], [-3.35, -9.67, 30.81], [-2.89, -7.31, 30.52], [2.01, -8.79, 30.44], [-0.32, -9.69, 30.11], [3.06, -11.65, 30.06], [-2.38, -9.7, 28.74], [-4.1, -7.97, 28.41], [0.38, -10.05, 27.87], [-2.45, -11.52, 27.6], [-0.97, -8.01, 27.6], [2.47, -9.97, 27.38], [-3.0, -8.0, 26.2], [-0.92, -10.69, 25.83], [3.53, -12.77, 25.26], [-3.08, -9.8, 25.02], [2.2, -10.72, 25.01], [-1.98, -12.68, 24.77], [-3.62, -6.34, 23.61], [-1.55, -9.03, 23.23], [2.9, -11.12, 22.64], [-3.74, -8.14, 22.44], [1.56, -9.08, 22.43], [-2.59, -11.02, 22.18], [-0.53, -9.01, 20.96], [-2.25, -7.39, 20.7], [2.21, -9.44, 20.12], [-0.59, -10.82, 19.78], [-2.9, -11.82, 19.9], [-3.27, -9.37, 19.65], [-5.54, -6.81, 31.4], [0.45, -5.28, 30.81], [-6.69, -2.92, 30.52], [-1.79, -4.4, 30.44], [-4.12, -5.3, 30.11], [-0.74, -7.26, 30.06], [1.42, -5.31, 28.74], [-0.3, -3.58, 28.41], [-3.42, -5.66, 27.87], [1.35, -7.13, 27.6], [-4.77, -3.62, 27.6], [-1.33, -5.58, 27.38], [0.8, -3.62, 26.2], [-4.72, -6.3, 25.83], [-0.27, -8.38, 25.26], [0.72, -5.41, 25.02], [-1.6, -6.33, 25.01], [1.82, -8.29, 24.77], [0.17, -1.95, 23.62], [-5.33, -4.65, 23.21], [-0.92, -6.74, 22.67], [0.12, -3.75, 22.44], [-2.22, -4.69, 22.39], [1.19, -6.65, 22.2], [-4.2, -4.67, 20.81], [-5.93, -2.99, 20.68], [-1.5, -5.15, 20.04], [-4.39, -6.58, 19.62], [0.91, -7.39, 19.89], [0.66, -4.96, 19.86], [-1.74, -2.42, 31.4], [-3.35, -0.9, 30.81], [0.91, -11.7, 30.52], [-5.59, -0.01, 30.44], [-0.32, -0.92, 30.11], [-4.54, -2.87, 30.06], [-2.38, -0.93, 28.74], [-0.3, -12.36, 28.41], [-7.22, -1.28, 27.87], [-2.45, -2.74, 27.6], [2.83, -12.39, 27.6], [-5.14, -1.19, 27.38], [0.8, -12.39, 26.2], [-0.92, -1.91, 25.83], [-4.07, -4.0, 25.26], [-3.08, -1.02, 25.02], [-5.4, -1.94, 25.01], [-1.98, -3.9, 24.77], [0.16, -10.75, 23.6], [-1.55, -0.26, 23.21], [-4.68, -2.34, 22.69], [0.07, -12.54, 22.41], [-6.03, -0.31, 22.41], [-2.61, -2.24, 22.14], [-0.49, -0.26, 20.93], [1.57, -11.74, 20.62], [-5.4, -0.65, 20.08], [-0.51, -2.18, 19.93], [-2.75, -3.03, 19.85], [-3.31, -0.53, 19.44]], "largest_force_eV_per_A": 0.049}, "run_times": ["structure search with the learned potential PET-MAD and D3 (186 atoms): 325 s on 16 vCPUs (AMD EPYC).", "r²SCAN+rVV10 relaxation of a slab in our DFT code, 3 runs (90 to 186 atoms): 118 to 347 s each on 16 vCPUs (Intel Xeon).", "r²SCAN+rVV10 single point of a slab in our DFT code (186 atoms): 541 s on 60 vCPUs (Intel Xeon).", "r²SCAN+rVV10 single point of a slab in our DFT code, 2 runs (90 to 96 atoms): 171 to 227 s each on 16 vCPUs (Intel Xeon)."]}